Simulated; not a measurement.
{"formula": "CaO", "space_group": "Fm-3m", "property": "the optical frequencies, with the atoms that move in each", "method": {"name": "lattice dynamics at Γ, starting from the crystal as relaxed in optB88-vdW", "program": "VASP 6.6.1", "run_in": "optB88-vdW", "as_run": ["VASP calculated the vibrations at Γ from displacements in optB88-vdW, for the relaxed crystal."], "in_general": "The harmonic frequencies at the zone centre of the primitive cell are calculated in the ground state's own method and magnetic order, for a metal or an insulator. They leave out the longitudinal shift, anharmonicity and the rest of the zone, so they can't show that a crystal is stable. Against 15 or more crystals' measurements, r²SCAN's and HSE06's highest frequency was typically 2 or 3% off, more if soft. Our DFT code gives the force constants, or VASP the forces on displaced atoms, from which our own scripts take them. The scripts impose the crystal's symmetry and the acoustic sum rule, and find the modes."}, "notes": ["VASP calculated the vibrations at Γ from displacements in optB88-vdW, for the relaxed crystal."], "structure": {"cell": {"a": 4.795}, "sites": [["Ca", "4a", 0, 0, 0], ["O", "4b", 0.5, 0.5, 0.5]], "relaxed_in": "optB88-vdW", "starting_structure": "a measured one from the Crystallography Open Database"}, "values": {"lowest_optical_vibration_at_Γ_in_cm⁻¹": 279, "highest_vibration_at_Γ_without_the_longitudinal_shift_in_cm⁻¹": 279}, "notes_on_the_results": {"notes": ["Optical vibrations at Γ in cm⁻¹: 279 (×3). Its kinetic energy is 71% O and 29% Ca. In a polar crystal these are the transverse frequencies.", "Each element's frequency in cm⁻¹, if one of its atoms moved in every primitive cell, all in step, with the other atoms held, as a root mean square over sites and directions: Ca 149 and O 236. That leaves out the forces between an atom and its own copies, the nearest 3.4 Å away, so an atom that moved alone could be far faster. The root mean square of all the frequencies at Γ, with the three acoustic ones as zero, is 197 cm⁻¹."]}, "run_times": {"this_calculation": ["VASP, optB88-vdW forces in one displaced cell for Γ phonons, 2 runs (2 atoms, 7×7×7 k-mesh): 18 to 19 s each on 16 vCPUs (Intel Xeon)."]}}